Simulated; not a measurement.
{"formula": "CaLa3Ni", "space_group": "C2/m", "property": "electric field gradients and quadrupole couplings", "method": {"name": "r²SCAN", "program": "dft", "known_error": "In our tests on 74 crystals, none a known magnet or with a U, 83 quadrupole couplings lay typically 10% from the measured ones, but small ones can be far off, and in four salts with nearly degenerate d orbitals Fe's Mössbauer splittings were mostly 1.6 to 3 times too large."}, "notes": ["The gradients are those of the magnetic state, whose order, uneven filling of the orbitals or slight distortion can give a site a gradient or an asymmetry that the structure's symmetry forbids. An NQR line leaves out the hyperfine field of that order, which would split it."], "caution": "Some of these results are doubtful; see the notes after them.", "structure": {"cell": {"a": 16.312, "b": 3.99, "c": 12.752, "beta": 124.45}, "sites": [["Ca", "4i", 0.1063, 0, 0.4519], ["La", "4i", 0.0817, 0, 0.9431], ["La", "4i", 0.3468, 0, 0.7686], ["La", "4i", 0.3471, 0, 0.2391], ["Ni", "4i", 0.2662, 0, 0.9516]], "relaxed_in": "r²SCAN", "starting_structure": "a calculated one from the Alexandria database"}, "values": {"sites": null}, "ground_state": {"method": "r²SCAN", "program": "dft", "energy_above_hull_meV_per_atom": 48, "magnetic_order": "ferrimagnetic", "kind_of_order_is_decided_in_this_method": false}, "notes_on_the_results": {"notes": ["The gradients are for atoms at rest. Vzz is the tensor's principal value of largest size, in 10²¹ V/m², and η its asymmetry. C_Q is the size of eQVzz/h, for ¹³⁹La, which has spin 7/2 and Q = +206 mb (Stone, IAEA, INDC(NDS)-0833, 2021). A site's number counts its element's sites in the structure's order. None is given as a value, since a gradient at La didn't settle.", "At La1, Vzz = +6.50 at 82° to its shortest bond (to Ni) and η = 0.56, so ¹³⁹La has C_Q = 32.4 MHz and its highest NQR line at 6.71 MHz. A coarser mesh of k-points changes it by 18%.", "The gradient at La2 didn't settle, since its Vzz of about +6.35 changes by 2.05 on a coarser mesh of k-points.", "At La3, Vzz = +7.06 at 87° to its shortest bond (to Ni) and η = 0.76, so ¹³⁹La has C_Q = 35.2 MHz and its highest NQR line at 7.07 MHz. A coarser mesh of k-points changes it by 20%.", "Vzz at other sites: Ca −1.12, Ni +5.23 (with η = 0.84, so of unsure sign). Vzz at Ca is unsure, since it changes much with the k-points.", "At another element's site that isn't called unsure, a coarser mesh of k-points may change the gradient by up to a quarter, or by 0.04 × 10²¹ V/m² where it is small.", "The remaining notes are on the crystal's structure and ground state.", "DFT often gives a metal weak moments that the real one lacks, so this one's may not be real."]}, "run_times": {"this_property": ["r²SCAN single point with electric field gradients (10 atoms, 1,200 k-points, spin-polarised): 13 min on 32 vCPUs (AMD EPYC).", "r²SCAN single point with electric field gradients (10 atoms, 576 k-points, spin-polarised): 8.1 min on 16 vCPUs (AMD EPYC).", "Together these used 9.2 vCPU-hours."]}}